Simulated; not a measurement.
{"formula": "Ca3Fe4Ge4", "space_group": "I-43m", "property": "orbital make-up of the electronic states", "method": {"name": "r²SCAN, with Löwdin's projections of the states", "program": "our DFT code", "known_error": "In our tests on 61 crystals, our DFT code and VASP agreed within 0.05 eV on a centre and 1 point on a share nine times in ten, but another choice of orbitals often changes a share by 10 to 60% of itself, and typically moves a centre by 0.1 eV, or by 0.3 for an early metal's d and 0.7 for a metal's p."}, "notes": ["Our DFT code projects the states on free atoms' orbitals, made orthogonal by Löwdin's method, and our own script averages over energy, so counts and shares are approximate.", "A shell's centre is the mean energy of the middle 80% of its filled states, over all its element's atoms, and its marks are the means around their 10% and 90% points. Its count includes its share of the bonds, so a formally empty shell has one too.", "Energies are from the Fermi level, and states are counted down to −12 eV, or −17 for Ge 4s and Ge 4p. A shell may have gaps between its marks, so its centre is a mean and needn't be a level. Weight in a distant band can pull a mark far out, and the centre too.", "Densities of states are of both spins, and are converged to about 5%, except beside narrow peaks and in dips. Those at the Fermi level are averaged over about 0.1 eV, so beside a steep edge they take in its tail.", "The rest of the states lies in shells that aren't named, such as most elements' outer s, or in no orbital, as between the atoms. Most metals' empty p shells aren't projected on, so their neighbours' counts and shares take in part of that weight.", "The empty d shell of Ca is projected on for the shares, and not for the counts.", "The d shell of Ca is wide enough to take in part of the neighbours' states, so its weight at the Fermi level can be too high.", "The remaining notes are on the crystal's structure and ground state.", "r²SCAN puts the magnetic metals Cr, Fe and Co too low in energy beside many of their compounds, so one that has been made can seem unstable, most of all where that element is among its competing phases.", "r²SCAN can give a metal moments that are too large, or that the real one lacks, and can choose the wrong order."], "caution": "The crystal's structure or ground state is in some doubt; see the notes after the results.", "values": {"filled_shells": {"Fe 3d": {"electrons_per_atom": 6.8, "centre_eV": -2.85, "lower_mark_eV": -4.6, "upper_mark_eV": -0.9}, "Ge 4s": {"electrons_per_atom": 1.6, "centre_eV": -8.94, "lower_mark_eV": -10.0, "upper_mark_eV": -5.4}, "Ge 4p": {"electrons_per_atom": 3.7, "centre_eV": -2.76, "lower_mark_eV": -4.9, "upper_mark_eV": -0.8}}, "states_at_the_fermi_level_per_eV_per_atom": 0.68, "mean_states_per_eV_per_atom_in_ranges_from_the_fermi_level": {"−1.5 to 0 eV": 0.64, "−0.3 to 0 eV": 0.33, "0 to 0.3 eV": 0.85, "0 to 1.5 eV": 0.63}, "shares_at_the_fermi_level_percent": {"Fe 3d": 65, "Ge 4p": 20, "Ca 3d": 10, "Ge 4s": 1, "the rest": 5}, "states_at_the_fermi_level_per_eV_per_atom_of_its_element": {"Ca 3d": 0.24, "Fe 3d": 1.21, "Ge 4s": 0.014, "Ge 4p": 0.37}}, "structure": {"cell": {"a": 7.477}, "sites": [["Ca", "6b", 0, 0.5, 0.5], ["Fe", "8c", 0.119, 0.119, 0.119], ["Ge", "8c", 0.3033, 0.3033, 0.3033]], "relaxed_in": "r²SCAN", "starting_structure": "a calculated one from the Alexandria database"}, "ground_state": {"method": "r²SCAN", "program": "our DFT code", "energy_above_hull_meV_per_atom": 99, "magnetic_order": "antiferromagnetic", "kind_of_order_is_decided_in_this_method": false}, "notes_on_the_results": {"notes": ["Within 1.5 eV of the Fermi level the density of states, per eV and atom and averaged over about 0.1 eV, is highest (1.05) at +1.20 eV. Within 1.5 eV of the Fermi level it is lowest (0.19) at −0.20 eV.", "The remaining notes are on the crystal's structure and ground state.", "The magnetic order is undecided, since the lowest states are too close to rank with confidence."]}, "run_times": {"this_property": ["Our DFT code, r²SCAN single point with density of states, 2 runs (22 atoms, 5×5×5 k-mesh, 9×9×9 k-mesh for the density of states, spin-polarised): 64 to 67 s each on 16 vCPUs (AMD EPYC).", "Of these, the runs added for the analysis of the shells (methods run: r²SCAN) used 17 vCPU-minutes.", "Of these, the runs added for the analysis of the Fermi level (methods run: r²SCAN) used 18 vCPU-minutes.", "A calculation may also rest on runs that weren't added for it."]}}